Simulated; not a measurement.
{"formula": "RbSnSe2S", "space_group": "P-1", "property": "Bader charges", "method": {"name": "r²SCAN+rVV10, with Bader's analysis of the density", "program": "our DFT code", "known_error": "In our tests on over 100 crystals, our DFT code's and VASP's mean charges of an element differed by 0.01 e in the median, and by about 0.3 e at most, in perchlorates, where our DFT code's match a calculation with all the electrons."}, "notes": ["Sites are numbered by element in the order of the structure's list, and are given only where an element's atoms differ by 0.05 e or more.", "A Bader charge is not an oxidation state: in a salt it's usually smaller, and in an alloy it also counts how the atoms share the space.", "Our own script averages the atoms' charges, and gives any maximum of the density on a bond between two like atoms of a non-metal or metalloid to those atoms.", "The values leave out spin–orbit coupling.", "The remaining notes are on the crystal's structure and ground state.", "The gap in r²SCAN+rVV10 is typically 20 to 30% too narrow, by our tests."], "structure": {"cell": {"a": 6.879, "b": 6.612, "c": 8.004, "alpha": 93.5, "beta": 115.84, "gamma": 109.03}, "sites": [["Rb", "2i", 0.2483, 0.1803, 0.3806], ["Sn", "2i", 0.2216, 0.5214, 0.93], ["Se", "2i", 0.1874, 0.6366, 0.6155], ["Se", "2i", 0.3236, 0.1854, 0.9421], ["S", "2i", 0.2264, 0.6768, 0.2157]], "relaxed_in": "r²SCAN+rVV10", "starting_structure": "a calculated one from the Open Quantum Materials Database"}, "values": {"mean_charges_e": {"Rb": 0.83, "Sn": 1.45, "Se": -0.65, "S": -0.99}, "charges_of_unlike_sites_e": {"Se1": -0.46, "Se2": -0.84}, "mean_basin_volumes_Å3": {"Rb": 29.2, "Sn": 17.9, "Se": 35.5, "S": 32.2}}, "ground_state": {"method": "r²SCAN+rVV10", "program": "our DFT code", "energy_above_hull_meV_per_atom": 2, "magnetic_order": "none"}, "run_times": {"this_property": ["Our DFT code, r²SCAN+rVV10 single point with Bader charges (10 atoms, 144 k-points): 12 s on 16 vCPUs (AMD EPYC)."]}}